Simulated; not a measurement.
{"formula": "CdO", "space_group": "R3m", "property": "lattice thermal conductivity", "of": {"temperature_K": 300}, "method": {"name": "the phonons' Boltzmann equation with three-phonon, four-phonon and isotope scattering, and wave-like tunnelling between branches, on forces from r²SCAN", "program": "The DFT code, phono3py 4.13 and FourPhonon 1.3, with our own scripts for the force constants", "known_error": "In our test of r²SCAN near 300 K on 44 crystals that are bonded in three dimensions, it lay typically 13% above single crystals' measured values and 50% above polycrystals', and one in ten was off by a factor of 2."}, "notes": ["The conductivity is a mean over directions, for the perfect lattice as it is at 0 K, whether or not that survives to this temperature.", "The force constants were fitted to the forces in 186 randomly displaced supercells, without the long-range forces of Born charges, for which the crystal's gap in r²SCAN is too narrow.", "The strongest bonds set the cubic forces' share, which says little of a loosely held atom.", "The carriers' medians are weighted by the heat that each mode carries, and that of the free path needn't be the product of the other two. These medians follow whichever modes still carry the heat, so more scattering can raise them.", "Branches are counted from the lowest at each wavevector.", "The phonons' mesh has 2,025 wavevectors, and a listed mode's share of the heat is that of all its equivalent wavevectors together. The modes nearest Γ also stand for the longer waves that the mesh misses, so their shares, and those of the lowest frequencies, depend on the mesh. The four-phonon rates are sampled at random, so the lifetime and share of a mode that is scattered mostly that way can be far off.", "Tunnelling between branches is in the conductivity, and is left out of the shares of the heat and of the medians.", "The grains' walls are taken to scatter every phonon.", "An element's sites are numbered in the order in which the structure lists them.", "Wavevectors q are in the reciprocal axes of the conventional cell.", "The remaining notes are on the crystal's structure and ground state.", "The gap of an oxide of Zn, Cd, In or tetravalent Sn in r²SCAN is often half the real one."], "structure": {"cell": {"a": 3.618, "c": 25.872}, "sites": [["Cd", "3a", 0, 0, 0], ["Cd", "3a", 0, 0, 0.2219], ["Cd", "3a", 0, 0, 0.4441], ["O", "3a", 0, 0, 0.0852], ["O", "3a", 0, 0, 0.3075], ["O", "3a", 0, 0, 0.5293]], "relaxed_in": "r²SCAN", "starting_structure": "a calculated one from the Alexandria database"}, "values": {"conductivity_W_per_m_K": 11, "conductivity_by_axis_W_per_m_K": {"a": 11, "b": 11, "c": 12}, "isotopically_pure_conductivity_W_per_m_K": 12, "conductivity_in_100_nm_grains_W_per_m_K": 7.8, "frequency_below_which_heat_is_carried_in_100_nm_grains_cm-1": {"50%": 66, "90%": 152}, "percent_of_heat_by_the_lowest_three_branches_in_100_nm_grains": 45, "lattice_thermal_diffusivity_mm2_per_s": 5.2, "isochoric_heat_capacity_MJ_per_m3_K": 2.17, "heat_carriers": {"median_free_path_nm": 26, "median_speed_km_per_s": 1.8, "median_lifetime_ps": 14, "percent_of_heat_capacity_that_carries_half_the_heat": 5.9}, "frequency_below_which_heat_is_carried_cm-1": {"50%": 59, "90%": 132}, "percent_of_heat_by_frequency_cm-1": {"0 to 20": 7, "20 to 40": 23, "40 to 60": 23, "60 to 80": 24, "80 to 100": 10, "100 to 120": 3, "120 to 140": 3, "140 to 160": 3, "160 to 180": 2, "over 180": 3}, "percent_of_heat_by_branch": {"1": 12, "2": 19, "3": 22, "4": 11, "5": 10, "6": 7, "7 to 18": 20}, "modes_that_carry_the_most_heat": [{"branch": 3, "at": "q = (1/15, 0, 0)", "equivalent_wavevectors": 6, "frequency_cm-1": 32, "speed_km_per_s": 4.5, "lifetime_ps": 79, "percent_of_heat": 3.9}, {"branch": 3, "at": "q = (1/15, 0, 1/3)", "equivalent_wavevectors": 6, "frequency_cm-1": 37, "speed_km_per_s": 4.5, "lifetime_ps": 61, "percent_of_heat": 2.5}, {"branch": 3, "at": "q = (0, 1/15, 1/3)", "equivalent_wavevectors": 6, "frequency_cm-1": 36, "speed_km_per_s": 4.2, "lifetime_ps": 60, "percent_of_heat": 2.2}, {"branch": 3, "at": "q = (0, 0, 1/3)", "equivalent_wavevectors": 2, "frequency_cm-1": 19, "speed_km_per_s": 4.4, "lifetime_ps": 220, "percent_of_heat": 2.0}, {"branch": 4, "at": "q = (0, 1/15, 2/3)", "equivalent_wavevectors": 6, "frequency_cm-1": 47, "speed_km_per_s": 4.1, "lifetime_ps": 39, "percent_of_heat": 1.0}, {"branch": 5, "at": "q = (1/15, 1/15, 1/3)", "equivalent_wavevectors": 12, "frequency_cm-1": 59, "speed_km_per_s": 3.8, "lifetime_ps": 22, "percent_of_heat": 1.0}, {"branch": 6, "at": "q = (1/15, 1/15, 2/3)", "equivalent_wavevectors": 12, "frequency_cm-1": 66, "speed_km_per_s": 4.1, "lifetime_ps": 18, "percent_of_heat": 0.9}, {"branch": 3, "at": "q = (0, 0, 2/3)", "equivalent_wavevectors": 2, "frequency_cm-1": 38, "speed_km_per_s": 4.5, "lifetime_ps": 87, "percent_of_heat": 0.8}], "heat_capacity_weighted_anharmonic_linewidth_percent_of_frequency": 1.2, "cubic_forces_at_classical_thermal_displacements_percent_of_harmonic": 25, "four_phonon_percent_of_heat_carrying_phonons_scattering": 21, "tunnelling_percent_of_conductivity": 1}, "ground_state": {"method": "r²SCAN", "program": "dft", "energy_above_hull_meV_per_atom": 84, "magnetic_order": "none"}, "notes_on_the_results": {"notes": ["The conductivity would be 32% higher without four-phonon scattering, and 7% lower in the relaxation-time approximation.", "Our own correction for the longest sound waves, which phono3py's mesh samples poorly, gives 6% of the conductivity.", "By the fitted force constants, the lowest optical mode at Γ is 45 cm⁻¹, moving the atoms mostly perpendicular to c, with 90% of its kinetic energy on Cd (48% on Cd1 and 41% on Cd2) and 10% on O; and the lowest mode of the waves that double the cell, at q = (0, 0, 3/2), is 27 cm⁻¹, moving the atoms mostly perpendicular to c, with 88% of its kinetic energy on Cd (52% on Cd3 and 25% on Cd1) and 12% on O. Under 40 cm⁻¹ the fit can be off by tens of cm⁻¹, and can hide a weak instability. A mode can be low because its atoms are heavy, so these shares needn't show which atom is held most loosely.", "A separate calculation of its harmonic spectrum, by frozen waves, found no imaginary mode at its own wavevectors.", "The remaining notes are on the crystal's structure and ground state.", "The crystal lies 84 meV per atom above another structure of this formula, a measured one (COD 9006671) in space group Fm-3m."]}, "run_times": {"this_property": ["Drawing of randomly displaced supercells: 2 s on 4 vCPUs (AMD EPYC).", "r²SCAN single point, 168 runs: from 7 s (18 atoms, 63 k-points) to 37 s (30 atoms, 96 k-points) on 16 vCPUs (AMD EPYC), summing to 39 min.", "r²SCAN single point, 22 runs (18 atoms, 48 k-points): 18 to 26 s each on 4 vCPUs, summing to 8.1 min.", "phono3py and FourPhonon, phonon Boltzmann transport with three-phonon scattering and randomly sampled four-phonon processes, after a fit of force constants to given forces (6 atoms, 2,025 three-phonon q-points): 4.7 min on 16 vCPUs (AMD EPYC).", "Together these used 12 vCPU-hours."]}}